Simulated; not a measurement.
{"formula": "Al3BN4", "space_group": "Cm", "property": "surface energy and band edges", "of": {"face": "(1 1 -1)", "terminations": ["Al2N2, with AlBN2 at 0.85 Å beneath it as cut", "AlBN2, with Al2N2 at 0.85 Å beneath it as cut"]}, "method": {"name": "r²SCAN on a slab", "program": "dft"}, "notes": ["The cut breaks 10.5 Al–N (1.81 to 1.88 Å) and 3.5 B–N (1.79 Å) bonds per nm², for the two new faces together.", "The slab's two sides differ, so its energy and stress are their means, and any pair of numbers is in the order of the terminations.", "The slab is bare and stoichiometric. A learned potential (PET-OMat) chose its cut.", "The remaining notes are on the crystal's structure and ground state.", "The gap in r²SCAN is typically 20 to 30% too narrow, by our tests."], "caution": "Some of these results are doubtful; see the notes after them.", "structure": {"cell": {"a": 10.835, "b": 2.993, "c": 5.17, "beta": 117.64}, "sites": [["Al", "2a", 0, 0, 0], ["Al", "2a", 0.2391, 0, 0.5791], ["Al", "2a", 0.4838, 0, 0.4781], ["B", "2a", 0.7332, 0, 0.0493], ["N", "2a", 0.0495, 0, 0.3857], ["N", "2a", 0.2869, 0, 0.2625], ["N", "2a", 0.5668, 0, 0.8904], ["N", "2a", 0.7998, 0, 0.8281]], "relaxed_in": "r²SCAN", "starting_structure": "an ordered model of a disordered alloy, made by putting other elements into a structure from the Materials Project or the Crystallography Open Database and relaxing it with the learned potential PET-OMat", "slab": {"atoms": 48, "thickness_A": 15.5, "surface_cell": {"a": 5.62, "b": 5.69, "gamma": 116.2}}}, "values": {"mean_surface_energy_J_per_m2": null, "ionisation_energy_eV": null, "electron_affinity_eV": null}, "ground_state": {"method": "r²SCAN", "program": "dft", "energy_above_hull_meV_per_atom": 259, "magnetic_order": "none"}, "notes_on_the_results": {"notes": ["As cut, the slab has an electric field inside, from a polar cut or from charge that passes between its sides, and it wasn't relaxed. Another termination of this face needn't have one. Such a field tilts a slab's levels, and makes its energy depend on its thickness. So its figures are unreliable, and none is given as a value."], "on_the_method": {"known_error": "None applies, since it gives no value."}}, "run_times": {"this_property": ["The learned potential PET-OMat, first guess at the structure, which DFT may not use (8 atoms): 8 s on 4 vCPUs (Intel Xeon).", "The learned potential PET-OMat, screening and relaxations of candidate slabs, 5 runs (at most 128 atoms): from 39 s (1 face) to 5.7 min (14 faces) on 16 vCPUs (Intel Xeon), summing to 11 min.", "r²SCAN relaxation in a fixed cell, 2 runs (8 k-points, cell with vacuum): 16 s (56 atoms, 5 steps) and 34 s (88 atoms, 6 steps) on 16 vCPUs (AMD EPYC).", "r²SCAN single point, 10 runs: from 11 s (48 atoms, 16 k-points, cell with vacuum) to 3.0 min (80 atoms, 100 k-points, cell with vacuum) on 16 vCPUs (AMD EPYC), summing to 8.4 min.", "r²SCAN single point, 6 runs: from 6 s (8 atoms, 160 k-points) to 38 s (56 atoms, 6 k-points, cell with vacuum) on 4 vCPUs (AMD EPYC), summing to 80 s.", "r²SCAN single point with band energies (88 atoms, 12 k-points, bands at 22 k-points, cell with vacuum): 55 s on 16 vCPUs (AMD EPYC).", "r²SCAN single point with band energies, 2 runs (8 atoms, bands at 1 k-point): 4 s (80 k-points) and 4 s (108 k-points) on 4 vCPUs (AMD EPYC).", "HSE06 single point with band energies (8 atoms, 80 k-points, bands at 1 k-point): 7 s on 16 vCPUs (AMD EPYC).", "HSE06 single point (56 atoms, 6 k-points, cell with vacuum): 5.0 min on 16 vCPUs (AMD EPYC).", "Together these used 7.1 vCPU-hours.", "These runs were for 5 cuts of its faces together."]}}